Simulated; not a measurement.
{"formula": "Ca3YV4O12", "space_group": "Pm", "property": "surface energy and work function", "of": {"face": "(0 0 1)", "terminations": ["2 O, with Y at 0.86 Å beneath it as cut", "2 O, with Ca at 0.95 Å, O at 1.04 Å, 2 V at 1.19 Å, O at 1.30 Å, Ca at 1.41 Å, 2 O at 2.33 Å and 2 O at 2.74 Å beneath it as cut"]}, "method": {"name": "r²SCAN on a slab", "program": "dft", "known_error": "In our r²SCAN tests on four faces of Fe and Ni, work functions were 0.25 to 1.0 eV too low, and Fe's mean surface energy matched measurement; other magnets' are untested."}, "notes": ["The slab was started in the crystal's magnetic order, and no other was tried at the face.", "The surface stress is rough: in our test on one face of a metal, it went from 0.8 to 1.9 N/m with the mesh and the thickness.", "The moments are sizes, for each element's outermost atoms, however deep those lie. Each is within a sphere whose radius is about 0.4 of its atom's shortest bond, so a change in that bond at the face changes the value by that alone.", "The slab's two sides differ, so its energy and stress are their means, and any pair of numbers is in the order of the terminations.", "The slab's atoms weren't shaken in DFT, so any distortion that orders the orbitals at the face may have been missed. In our tests with a U on six faces whose ions have a choice of orbitals, shaking lowered two surface energies, by 12 and 23%.", "The slab is bare and stoichiometric. A learned potential (PET-OMat) chose its cut and starting positions, from which r²SCAN relaxed it, with its middle held. A reconstruction may have been missed, and no other thickness was tried.", "The remaining notes are on the crystal's structure and ground state.", "Without a U, r²SCAN can turn an insulating oxide or halide with moments into a metal.", "r²SCAN can give a metal moments that are too large, or that the real one lacks, and can choose the wrong order."], "caution": "Some of these results are doubtful; see the notes after them.", "structure": {"cell": {"a": 5.279, "b": 7.624, "c": 5.362, "beta": 90.19}, "sites": [["Ca", "1a", 0, 0, 0], ["Ca", "1a", 0.4866, 0, 0.4969], ["Ca", "1b", 0.504, 0.5, 0.5832], ["Y", "1b", 0.9832, 0.5, 0.0926], ["V", "2c", 0.4911, 0.2474, 0.0375], ["V", "2c", 0.9969, 0.2475, 0.5406], ["O", "1a", 0.568, 0, 0.0605], ["O", "1a", 0.9189, 0, 0.5615], ["O", "1b", 0.0705, 0.5, 0.5138], ["O", "1b", 0.4044, 0.5, 0.0211], ["O", "2c", 0.1965, 0.2155, 0.2538], ["O", "2c", 0.2934, 0.2124, 0.7549], ["O", "2c", 0.7025, 0.2931, 0.3195], ["O", "2c", 0.797, 0.2944, 0.8298]], "relaxed_in": "r²SCAN", "starting_structure": "a guess, made by putting other elements into another crystal's structure, and relaxing or resizing it with learned potentials", "slab": {"atoms": 40, "thickness_A": 10.7, "surface_cell": {"a": 5.28, "b": 7.62, "gamma": 90.0}}}, "values": {"mean_surface_energy_J_per_m2": 1.34, "work_function_eV": null, "mean_tensile_surface_stress_averaged_over_directions_N_per_m": -0.3, "outer_atoms_move_out_from_slab_middle_A": [{"O": -0.09}, {"O": -0.17}], "moment_within_spheres_of_topmost_atoms_μB": [{"V": 0.7}, {"V": 0.67}], "their_moment_within_spheres_in_the_crystal_μB": [{"V": 0.89}, {"V": 0.93}]}, "ground_state": {"method": "r²SCAN", "program": "dft", "energy_above_hull_meV_per_atom": 0, "magnetic_order": "antiferromagnetic"}, "notes_on_the_results": {"notes": ["The crystal has next to no gap, but the slab has one of 0.28 eV, and its Fermi level is taken at the middle of that. So its levels are unreliable, and aren't given as values.", "The cut breaks 9.9 V–O (1.88 to 1.91 Å), 7.5 Ca–O (2.38 to 2.59 Å) and 7.5 Y–O (2.30 to 2.48 Å) bonds per nm², for the two new faces together.", "In r²SCAN+U (U = 1 eV on V) the crystal is a metal. Here it's relaxed and cut without the U, which our slabs keep only for closed shells, or for magnets with a clear gap. The slab's d or f electrons may still have settled in other orbitals than the crystal's, which isn't checked directly.", "Another cut of this face gives 1.27 J/m², as the mean of its two sides.", "The remaining notes are on the crystal's structure and ground state.", "Against the structure on which the magnetic orders were first compared, the lowest one's relaxation strains the crystal by up to 1.3% and shifts atoms by up to 0.05 Å."]}, "run_times": {"this_property": ["The learned potential PET-OMat, first guess at the structure, which DFT may not use (20 atoms): 11 s on 4 vCPUs (Intel Xeon).", "The learned potential PET-OMat, screening and relaxations of candidate slabs, 4 runs (at most 96 atoms): from 87 s (1 face) to 5.7 min (13 faces) on 16 vCPUs (AMD EPYC), summing to 14 min.", "r²SCAN relaxation in a fixed cell, 5 runs (40 atoms, spin-polarised, cell with vacuum): from 3.8 min (35 k-points, 7 steps) to 7.0 min (49 k-points, 11 steps) on 16 vCPUs (AMD EPYC), summing to 24 min.", "r²SCAN single point, 8 runs (spin-polarised): from 3.5 min (20 atoms, 1,144 k-points) to 7.4 min (40 atoms, 121 k-points, cell with vacuum) on 16 vCPUs (AMD EPYC), summing to 40 min.", "r²SCAN single point with band energies, 3 runs (40 atoms, 88 k-points, bands at 29 k-points, spin-polarised, cell with vacuum): 5.9 to 11 min each on 16 vCPUs, summing to 23 min.", "Together these used 27 vCPU-hours.", "These runs were for 5 cuts of its faces together."]}}